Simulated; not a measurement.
{"material": "GaN with Mg on 12.5% of the cation sites and Sn on 12.5% of the cation sites, stress-free", "series": ["GaN with 6 Mg on cation sites and 6 X on cation sites, in a cell of 48 formula units, stress-free: the element X changes", "GaN with 6 X on cation sites and 6 Sn on cation sites, in a cell of 48 formula units, stress-free: the element X changes", "GaN with n Mg on cation sites and n Sn on cation sites, in a cell of 48 formula units, stress-free: the number n changes"], "method": "Plane-wave PAW DFT in our DFT code, with static nuclei, in a neutral periodic cell of 48 formula units, Ga36Mg6Sn6N48. Structures were searched with the learned potential PET-MAD, which also proposed the steps, and relaxed on r²SCAN+rVV10's forces at the k-point (¼, ¼, ¼). Values in r²SCAN, PBEsol and LDA are each relaxed again in that functional, on its own lattice, and HSE06's are single points on the r²SCAN+rVV10 structures. Energies, gaps and charges are taken on four k-points that include Γ, after a search for lower electronic states, which also tries spin in the main method, and in the others if the gap is narrow. A gap is between the last filled and the first empty level there, a defect's included. The smooth cutoff is centred at 570 eV, or 510 eV in HSE06. The cell's size and c/a are free, and it keeps its hexagonal or cubic shape. The cations are in one fixed quasi-random arrangement. Coordinations are Hoppe's effective ones, with their weighted bond lengths. The layered structure is the wurtzite's own cell, relaxed with each column's mean buckling held at zero, so it needn't be a minimum. Rock salt and zinc blende have a quasi-random arrangement of their own. Two cells' levels are lined up by the mean electrostatic potential at their N atoms. There is no vibrational, surface or interface energy.", "known_errors": ["The checks against measurements give mean differences, for r²SCAN+rVV10 unless another method is named. Our marks were set beforehand. A value's is in brackets, and changes between compositions or stresses have to be within 50% of their size, with 80% going the right way.", "The lattice constant a, against AlScN and GaScN films: 0.8% off on 13 values (mark 1%); the changes are 31% off; 9 of 9 go the right way. This met our marks.", "The ratio c/a, against AlScN, AlBN, GaScN and ZnMgO films: 0.9% off on 20 values (mark 1.5%); the changes are 33% off; 12 of 12 go the right way. This met our marks.", "The HSE06 gap, against AlScN, AlBN, AlYN and ZnMgO films: 12% off on 13 values (mark 10%); the changes are 39% off; 7 of 8 go the right way. This missed our marks.", "The dopant's share past which rock salt is lower than wurtzite, against where it first appears in films: 33% off on 4 values (mark 25%). This missed our marks. It's 49% against 35 to 40% in AlScN, 37% against 58% in ZnMgO, and 19% against 30% in AlCrN.", "Other dopants weren't checked, nor the effects of vacancies or strain.", "VASP's r²SCAN+rVV10 differs by 1% on 7 energies (of 339 meV per formula unit on average).", "In undoped crystals, on 33 energies (of 350 meV per formula unit on average), the differences from the RPA are 3% for r²SCAN+rVV10, 5% for r²SCAN, 9% for PBEsol, 6% for LDA and 4% for HSE06.", "A doped cell's stress-free phases are searched twice, the second time harder. So a lower form may remain.", "Another quasi-random arrangement of the dopants changed 36 energies between phases by 5% on average, and 27 meV per formula unit at most."], "energy_over_the_wurtzite_phase_meV_per_formula_unit": {"layered hexagonal (held flat)": {"r²SCAN+rVV10": 366.8, "r²SCAN": 374.8, "PBEsol": 351.1, "LDA": 362.9, "HSE06": 372.8, "methods_agree_on_the_sign": "yes"}, "rock salt": {"r²SCAN+rVV10": 623.0, "r²SCAN": 677.5, "PBEsol": 600.9, "LDA": 609.7, "HSE06": 690.2, "methods_agree_on_the_sign": "yes"}, "zinc blende": {"r²SCAN+rVV10": -1.6, "r²SCAN": -1.3, "PBEsol": -3.0, "LDA": -4.6, "HSE06": 2.7, "methods_agree_on_the_sign": "no"}}, "lowest_of_these": {"r²SCAN+rVV10": "zinc blende or wurtzite (within 2 meV)", "r²SCAN": "zinc blende or wurtzite (within 2 meV)", "PBEsol": "zinc blende", "LDA": "zinc blende", "HSE06": "wurtzite"}, "changes": {"from": "GaN, stress-free", "the layered hexagonal (held flat) phase's energy over the wurtzite phase's, in meV per formula unit": {"r²SCAN+rVV10": -123.4, "r²SCAN": -120.6, "PBEsol": -117.0, "LDA": -124.1, "HSE06": -116.9, "methods_agree_on_the_sign": "yes"}, "the rock salt phase's energy over the wurtzite phase's, in meV per formula unit": {"r²SCAN+rVV10": -268.3, "r²SCAN": -269.6, "PBEsol": -259.6, "LDA": -270.9, "HSE06": -264.9, "methods_agree_on_the_sign": "yes"}, "the zinc blende phase's energy over the wurtzite phase's, in meV per formula unit": {"r²SCAN+rVV10": -15.3, "r²SCAN": -15.3, "PBEsol": -14.6, "LDA": -15.4, "HSE06": -16.2, "methods_agree_on_the_sign": "yes"}, "the wurtzite phase's gap, in eV": {"r²SCAN+rVV10": -1.12, "r²SCAN": -1.11, "PBEsol": -1.06, "LDA": -1.16, "HSE06": -1.17, "methods_agree_on_the_sign": "yes"}, "the wurtzite phase's last filled and first empty levels, in eV": {"HSE06": [0.33, -0.84]}}, "phases": {"wurtzite": {"search": "PET-MAD relaxed 51 starts, of which 51 kept this phase, and r²SCAN+rVV10 refined 2.", "r²SCAN+rVV10": {"a_A": 3.241, "c_A": 5.243, "c_over_a": 1.618, "mean_u": 0.3787, "least_and_most_buckling_of_a_column_A": [0.53, 0.71], "volume_per_cation_site_A3": 23.84, "by_element": {"Ga": {"coordination": 3.9, "bond_A": 1.951, "bader_charge_e": 1.66}, "Sn": {"coordination": 4.0, "bond_A": 2.052, "bader_charge_e": 2.03}, "Mg": {"coordination": 4.0, "bond_A": 2.052, "bader_charge_e": 1.7}, "N": {"coordination": 3.9, "bond_A": 1.973, "bader_charge_e": -1.71}}}, "r²SCAN": {"a_A": 3.248, "c_A": 5.256}, "PBEsol": {"a_A": 3.247, "c_A": 5.256}, "LDA": {"a_A": 3.217, "c_A": 5.209}, "gap_eV": {"r²SCAN+rVV10": 1.25, "r²SCAN": 1.25, "PBEsol": 0.83, "LDA": 0.97, "HSE06": 2.09}}, "layered hexagonal (held flat)": {"r²SCAN+rVV10": {"a_A": 3.38, "c_A": 4.669, "c_over_a": 1.381, "mean_u": 0.5, "least_and_most_buckling_of_a_column_A": [0.0, 0.0], "volume_per_cation_site_A3": 23.1, "by_element": {"Ga": {"coordination": 3.6, "bond_A": 1.957, "bader_charge_e": 1.69}, "Sn": {"coordination": 4.5, "bond_A": 2.086, "bader_charge_e": 2.14}, "Mg": {"coordination": 4.1, "bond_A": 2.09, "bader_charge_e": 1.71}, "N": {"coordination": 3.7, "bond_A": 1.986, "bader_charge_e": -1.75}}}, "r²SCAN": {"a_A": 3.382, "c_A": 4.706}, "PBEsol": {"a_A": 3.387, "c_A": 4.687}, "LDA": {"a_A": 3.358, "c_A": 4.639}, "gap_eV": {"r²SCAN+rVV10": 1.11, "r²SCAN": 1.08, "PBEsol": 0.67, "LDA": 0.88, "HSE06": 1.91}, "last_filled_and_first_empty_levels'_shifts_from_the_wurtzite_phase_eV": {"HSE06": [0.36, 0.18]}}, "rock salt": {"search": "PET-MAD relaxed 51 starts, of which 51 kept this phase, and r²SCAN+rVV10 refined 2.", "r²SCAN+rVV10": {"a_A": 4.277, "volume_per_cation_site_A3": 19.56, "by_element": {"Ga": {"coordination": 5.9, "bond_A": 2.117, "bader_charge_e": 1.74}, "Sn": {"coordination": 6.0, "bond_A": 2.159, "bader_charge_e": 2.23}, "Mg": {"coordination": 5.9, "bond_A": 2.199, "bader_charge_e": 1.72}, "N": {"coordination": 5.9, "bond_A": 2.132, "bader_charge_e": -1.8}}}, "r²SCAN": {"a_A": 4.287}, "PBEsol": {"a_A": 4.29}, "LDA": {"a_A": 4.251}, "gap_eV": {"r²SCAN+rVV10": 1.4, "r²SCAN": 1.39, "PBEsol": 0.86, "LDA": 0.87, "HSE06": 2.11}, "last_filled_and_first_empty_levels'_shifts_from_the_wurtzite_phase_eV": {"HSE06": [-0.23, -0.2]}}, "zinc blende": {"search": "PET-MAD relaxed 51 starts, of which 51 kept this phase, and r²SCAN+rVV10 refined 2.", "r²SCAN+rVV10": {"a_A": 4.568, "volume_per_cation_site_A3": 23.83, "by_element": {"Ga": {"coordination": 4.0, "bond_A": 1.952, "bader_charge_e": 1.64}, "Sn": {"coordination": 4.0, "bond_A": 2.054, "bader_charge_e": 2.0}, "Mg": {"coordination": 4.0, "bond_A": 2.047, "bader_charge_e": 1.69}, "N": {"coordination": 3.9, "bond_A": 1.974, "bader_charge_e": -1.69}}}, "r²SCAN": {"a_A": 4.578}, "PBEsol": {"a_A": 4.577}, "LDA": {"a_A": 4.535}, "gap_eV": {"r²SCAN+rVV10": 1.43, "r²SCAN": 1.43, "PBEsol": 0.99, "LDA": 1.16, "HSE06": 2.27}, "last_filled_and_first_empty_levels'_shifts_from_the_wurtzite_phase_eV": {"HSE06": [-0.2, -0.01]}}}, "r²SCAN+rVV10_structure_of_the_wurtzite_phase": {"cell_A": [[9.722, 0.0, 0.0], [0.0, 11.226, 0.0], [0.0, 0.0, 10.486]], "fractional_positions": {"Ga": "0.9963 0.0018 0.9969; 0.1643 0.2487 0.9991; 0.0023 0.1625 0.2504; 0.1650 0.4106 0.2491; 0.9991 0.9994 0.5013; 0.1635 0.2463 0.5029; 0.0004 0.1670 0.7478; 0.1626 0.4121 0.7512; 0.9993 0.4973 0.9948; 0.9992 0.6695 0.2565; 0.1651 0.9256 0.2559; 0.9978 0.5007 0.5071; 0.1586 0.7577 0.5086; 0.9968 0.6663 0.7446; 0.1675 0.9209 0.7443; 0.3299 0.1656 0.2557; 0.4994 0.4099 0.2528; 0.5023 0.2435 0.5061; 0.3318 0.4965 0.9962; 0.5038 0.7541 0.9882; 0.5011 0.9274 0.2540; 0.5059 0.7591 0.5103; 0.4974 0.9167 0.7510; 0.8351 0.2469 0.9927; 0.6675 0.1590 0.2549; 0.6680 0.9973 0.5025; 0.8339 0.2438 0.5057; 0.6668 0.1648 0.7436; 0.8331 0.4151 0.7492; 0.6679 0.5019 0.9913; 0.8329 0.7538 0.9926; 0.8345 0.9237 0.2523; 0.6704 0.4998 0.5109; 0.8365 0.7541 0.5057; 0.6700 0.6688 0.7482; 0.8356 0.9184 0.7502", "Sn": "0.1627 0.7540 0.9897; 0.4998 0.2481 0.9957; 0.3318 0.6684 0.2487; 0.3313 0.4952 0.5073; 0.8366 0.4113 0.2505; 0.6702 0.6726 0.2519", "Mg": "0.3344 0.0009 0.9968; 0.3341 0.0002 0.4989; 0.3320 0.1636 0.7429; 0.5031 0.4143 0.7488; 0.3344 0.6692 0.7491; 0.6683 0.9953 0.9954", "N": "0.9998 0.0009 0.1865; 0.1634 0.2495 0.1886; 0.9979 0.1657 0.4363; 0.1554 0.4154 0.4344; 0.9983 0.0030 0.6867; 0.1556 0.2535 0.6851; 0.9996 0.1674 0.9372; 0.1640 0.4167 0.9411; 0.0063 0.5052 0.1859; 0.1577 0.7555 0.1913; 0.9979 0.6642 0.4408; 0.1561 0.9136 0.4372; 0.9982 0.4997 0.6912; 0.1561 0.7527 0.6914; 0.9911 0.6598 0.9348; 0.1574 0.9233 0.9329; 0.3320 0.0013 0.1986; 0.5029 0.2471 0.1968; 0.3320 0.1793 0.4382; 0.5101 0.4166 0.4377; 0.3333 0.9901 0.6907; 0.5091 0.2457 0.6853; 0.3242 0.1729 0.9400; 0.5010 0.4248 0.9463; 0.3329 0.4916 0.1913; 0.5007 0.7586 0.1826; 0.3330 0.6739 0.4459; 0.5104 0.9127 0.4362; 0.3241 0.4952 0.6969; 0.5104 0.7505 0.6895; 0.3380 0.6617 0.9508; 0.4999 0.9101 0.9340; 0.6688 0.9993 0.1933; 0.8335 0.2409 0.1842; 0.6698 0.1651 0.4396; 0.8336 0.4144 0.4465; 0.6702 0.9982 0.6885; 0.8346 0.2502 0.6897; 0.6745 0.1690 0.9315; 0.8336 0.4155 0.9413; 0.6617 0.4980 0.1850; 0.8429 0.7551 0.1848; 0.6697 0.6653 0.4468; 0.8345 0.9156 0.4388; 0.6766 0.5050 0.6914; 0.8347 0.7520 0.6894; 0.6701 0.6662 0.9404; 0.8424 0.9126 0.9347"}}, "run_times": ["one phase's search with PET-MAD, and its r²SCAN+rVV10 relaxations in our DFT code, 6 runs (96 atoms): 119 to 263 s each on 8 vCPUs (AMD EPYC, AMD EPYC 9755, Intel Xeon, Intel Xeon 6975P-C).", "one route's r²SCAN+rVV10 relaxations and elastic bands in our DFT code, with starts and steps from PET-MAD (96 atoms): 842 s on 8 vCPUs (AMD EPYC 9755).", "r²SCAN+rVV10 single points in our DFT code, with a search for lower electronic states and Bader charges (96 atoms): 842 s on 8 vCPUs (AMD EPYC 9755).", "the phases, bands and saddle relaxed again in r²SCAN, in our DFT code, with steps from PET-MAD (96 atoms): 609 s on 8 vCPUs (AMD EPYC 9755).", "r²SCAN single points in our DFT code, with a search for lower electronic states (96 atoms): 225 s on 8 vCPUs (AMD EPYC 9755).", "the phases, bands and saddle relaxed again in PBEsol, in our DFT code, with steps from PET-MAD (96 atoms): 468 s on 8 vCPUs (AMD EPYC 9755).", "PBEsol single points in our DFT code, with a search for lower electronic states (96 atoms): 343 s on 8 vCPUs (AMD EPYC 9755).", "the phases, bands and saddle relaxed again in LDA, in our DFT code, with steps from PET-MAD (96 atoms): 591 s on 8 vCPUs (AMD EPYC 9755).", "LDA single points in our DFT code, with a search for lower electronic states (96 atoms): 138 s on 8 vCPUs (AMD EPYC 9755).", "HSE06 single points in our DFT code, with a search for lower electronic states (96 atoms): 128 s on one H100."]}